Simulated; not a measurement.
{"formula": "Th2Se5", "space_group": "Pbcn", "property": "a calculation that gave no result", "of": "a U for most anions' p and metals' d shells, and the gap", "method": {"name": "ACBN0, starting from the crystal as relaxed in r²SCAN", "program": "Octopus 16.4", "in_general": "ACBN0 gives most anions' p shells and most metals' filled or filling d shells a U, from their Hartree–Fock energy, self-consistently in PBEsol without spin–orbit coupling. Its orbitals aren't orthogonalised, which can change gaps by 1 eV. A magnet starts from its ground state's order, and its orbitals' states aren't searched. On 67 crystals, four magnetic, our tests missed measured gaps by 0.5 eV on average, and by up to 2.4. Our own scripts read the gaps from them."}, "notes": ["Its times may leave out other runs that it had begun."], "structure": {"cell": {"a": 8.029, "b": 10.722, "c": 8.041}, "sites": [["Th", "8d", 0.262, 0.1471, -0.0129], ["Se", "4c", 0, 0.7496, 0.25], ["Se", "8d", 0.11, 0.1021, 0.3596], ["Se", "8d", 0.1325, 0.3927, 0.1162]], "relaxed_in": "r²SCAN", "starting_structure": "a measured one from the Crystallography Open Database"}, "notes_on_the_results": {"notes": ["The calculation was stopped at our limit on time or memory, which doesn't show that ACBN0 fails here."]}, "run_times": {"this_calculation": ["Octopus, PBEsol ACBN0 self-consistent DFT+U ground state, unfinished (28 atoms, 2×2×2 k-mesh, 48×48×64 real-space grid): 5.8 h on 32 vCPUs (Intel Xeon)."]}}